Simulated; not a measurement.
{"formula": "SrCa2Ag6", "space_group": "P6/mmm", "property": "optical response and colour of a metal", "method": {"name": "r²SCAN", "program": "dft", "known_error": "In our tests on 21 metals, its reflectance near 633 nm missed the measured one by 4 percentage points in the median, but by 19 to 28 in copper, TiN and AuAl₂, and in an earlier test by 38 in VN."}, "notes": ["The spectrum is that of independent particles, without local fields or spin–orbit coupling. The free electrons' damping isn't calculated, but taken as 0.1 eV. The transitions between bands are smeared by 0.1 eV, and their lifetimes, which would smooth peaks and dips, are left out.", "r²SCAN puts the filled d bands of Ag too high, so any transitions from them begin too low, in a true metal by some tenths of an eV.", "The lowest plasmon is taken as the first energy at which ε₁ rises through zero with an ε₂ under 2, or under 5 if that zero is sharp. The strongest peak of energy loss can lie far higher."], "values": {"unscreened_plasma_energy_of_free_electrons_eV": 5.39, "least_unscreened_plasma_energy_over_polarisations_eV": 4.56, "polarisation_of_plasmon_and_onset": "across c", "lowest_plasmon_eV": 3.9, "interband_onset_eV": null, "width_of_clear_window_above_plasmon_eV": 0.0, "reflectance_percent": {"450 nm": 70, "550 nm": 69, "633 nm": 68, "650 nm": 68}, "permittivity_at_633_nm": {"ε1": -9.6, "ε2": 11}, "interband_ε2": {"0.5 eV": 35, "0.75 eV": 8.6, "1 eV": 7.3, "1.25 eV": 21, "1.5 eV": 17, "2 eV": 10, "3 eV": 3.8, "5 eV": 3.7}, "plasmonic_quality_−ε1/ε2_at_633_nm": 0.86, "colour_CIELAB": {"L*": 86, "a*": -2, "b*": -1, "C*": 2}, "sunlight_absorbed_by_an_opaque_piece_percent": 30, "daylight_through_a_10_nm_film_percent": 35, "width_of_hyperbolic_range_eV": 0.11, "absorption_of_a_small_sphere_in_water_um2_per_um3": {"400 to 700 nm": 30, "700 to 1350 nm": 7.9}, "mean_interband_ε2_from_800_to_2500_nm": 15}, "structure": {"cell": {"a": 8.216, "c": 3.755}, "sites": [["Sr", "1a", 0, 0, 0], ["Ca", "2c", "1/3", "2/3", 0], ["Ag", "6k", 0.3356, 0, 0.5]], "relaxed_in": "r²SCAN", "starting_structure": "a calculated one from the Alexandria database"}, "ground_state": {"method": "r²SCAN", "program": "dft", "energy_above_hull_meV_per_atom": 35, "magnetic_order": "none"}, "notes_on_the_results": {"notes": ["A reflectance is a flat surface's at normal incidence, and the colour is that of its mirror reflection in daylight. They and ε are means over polarisations. The film is free-standing, and the sunlight is AM1.5G. The sphere is far smaller than the wavelength, and a value for a range is a mean over photon energy.", "The crystal is so anisotropic that the film is calculated from the whole tensor of ε, and not from its mean. The film's value is the daylight that passes through flat grains which are much wider than the wavelength, averaged over all their orientations, for unpolarised light that falls face on. A single crystal 10 nm thick would pass 33 to 42%, depending on its orientation. A film whose grains are far smaller than its thickness would pass 35%, by Bruggeman's effective medium. We haven't tested either model of the grains against a measured film, and grains of a size between them can give a value outside both.", "The free electrons' plasma energy is 5.39 eV (5.8 across c and 4.6 along c). The plasmon is given for light polarised across c, where the crystal conducts best. With the transitions between bands, the lowest plasmon lies at 3.90 eV, where that polarisation's ε₁ rises through zero and ε₂, with the free electrons' part, is 1.9. By axis, the lowest plasmons are: 3.90 eV across c and 1.51 eV along c.", "Up to 8 eV, the mean ε₂ of the transitions between bands has local peaks of 22 at 1.4 eV and 4.2 at 4.8 eV. For light polarised across c, the ε₂ of the transitions between bands is already over 1 at 0.3 eV, the lowest energy that is looked at, so no onset is given. It is over 1 at the plasmon, so no clear window, in which it would stay under 1, opens there.", "At 633 nm, by axis, ε is −16 + 9.6i across c and 4.0 + 14i along c. Depending on the polarisation, it reflects 80% across c and 44% along c, a contrast of 35 points by the unrounded values.", "Between 0.5 and 5 eV, a small sphere of it in water absorbs with its most prominent peak at 3.33 eV, where its cross-section for each volume is 153 μm² per μm³ and ε is −3.1 + 1.8i for the polarisation that absorbs most. The sphere's plasmon needs ε₁ near −3.5 and a small ε₂.", "From 1.65 eV to 1.76 eV the crystal is hyperbolic: ε₁ is negative for one polarisation and positive for another, and in both larger in size than ε₂. The loss matters least at 1.72 eV, where ε is −20 + 18i across c and 7.6 + 6.5i along c. Its lower end is set by the negative ε₁, and just beyond it ε is −20 + 21i across c. Its upper end is set by the positive ε₁, and just beyond it ε is 8.5 + 9.0i along c."]}, "run_times": {"this_property": ["r²SCAN single point with independent-particle optics (9 atoms, 324 k-points, 151 bands, k·p interpolation between the k-points): 1.7 min on 4 vCPUs (AMD EPYC)."]}}